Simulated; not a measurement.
{"formula": "Ba5NiAu", "space_group": "C2/c", "property": "plasma frequency and Fermi velocity", "method": {"name": "r²SCAN", "program": "The DFT code and BoltzTraP2 26.3.1", "known_error": "In our tests on 28 metals, its plasma frequencies missed the measured ones by 13% in the median and were mostly too high, most of all in the magnets Fe and FeSn, at 1.7 and 2.6 times the measured."}, "notes": ["BoltzTraP2 interpolated the bands from 741 irreducible k-points. The sums over the Fermi surface are at 300 K, without spin–orbit coupling. The plasma frequency is Drude's, unscreened. All electrons are taken to have one mean free path λ, which isn't calculated. Correlations that make electrons heavier are left out.", "These are the figures of the magnetic order that is given, and can change much with that order."], "caution": "The crystal's structure or ground state is in some doubt; see the notes after the results.", "values": {"plasma_frequency_eV": 1.36, "rms_fermi_velocity_1e5_m_per_s": 2.49, "resistivity_times_mean_free_path_1e-16_ohm_m2": 69.4, "lowest_plasma_frequency_eV": 1.21, "highest_plasma_frequency_eV": 1.5, "resistivity_times_mean_free_path_along_best_axis_1e-16_ohm_m2": 58.6, "resistivity_times_mean_free_path_along_worst_axis_1e-16_ohm_m2": 83.8, "spin_polarisation_of_current_percent": -6}, "structure": {"cell": {"a": 12.004, "b": 10.176, "c": 11.783, "beta": 109.15}, "sites": [["Ba", "4e", 0, 0.7344, 0.25], ["Ba", "8f", 0.1076, 0.3143, 0.1473], ["Ba", "8f", 0.1888, 0.0324, 0.5104], ["Ni", "4c", 0.25, 0.25, 0], ["Au", "4e", 0, 0.0547, 0.25]], "relaxed_in": "r²SCAN", "starting_structure": "a calculated one from the Alexandria database"}, "ground_state": {"method": "r²SCAN", "program": "dft", "energy_above_hull_meV_per_atom": 105, "magnetic_order": "ferromagnetic", "kind_of_order_is_decided_in_this_method": false}, "notes_on_the_results": {"notes": ["The plasma frequency is 1.50 eV along b, 1.37 at 16° from [101] and 1.21 at 14° from [10−1], with a root mean square of 1.36.", "The resistivity times λ is 58.6 × 10⁻¹⁶ Ω m² along b, 70.2 at 6° from [101] and 83.8 at 4° from [10−1], with a harmonic mean of 69.4.", "The mean plasma frequency is 0.94 eV for the majority spin and 0.99 eV for the minority spin, which add in squares. In these sums the two spins have 0.26 and 0.30 states per eV and atom, with root-mean-square velocities of 2.48 and 2.49 × 10⁵ m/s. With one relaxation time, the current's spin polarisation is 6%, in favour of the minority spin.", "The remaining notes are on the crystal's structure and ground state.", "The magnetic order is undecided, since a rougher run with opposed spins, which are slight within the atomic spheres, ended near or below parallel spins and wasn't followed up. DFT often gives a metal weak moments that the real one lacks, so this one's may not be real."]}, "run_times": {"this_property": ["r²SCAN single point with band energies, 8 runs (14 atoms, 147 k-points, spin-polarised): from 81 s (bands at 371 k-points) to 3.5 min (bands at 320 k-points) on 16 vCPUs, summing to 20 min.", "BoltzTraP2, band interpolation and Boltzmann transport, 4 runs (14 atoms): from 3 s (20 bands, 42 irreducible k-points) to 5 s (21 bands, 741 irreducible k-points) on 4 vCPUs (Intel Xeon), summing to 16 s.", "Together these used 5.4 vCPU-hours."]}}